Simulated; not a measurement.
{"formula": "HgGa2TeSe3", "space_group": "P1", "property": "Bader charges", "method": {"name": "r²SCAN+rVV10, with Bader's analysis of the density", "program": "our DFT code", "known_error": "In our tests on over 100 crystals, our DFT code's and VASP's mean charges of an element differed by 0.01 e in the median, and by about 0.3 e at most, in perchlorates, where our DFT code's match a calculation with all the electrons."}, "notes": ["A Bader charge is not an oxidation state: in a salt it's usually smaller, and in an alloy it also counts how the atoms share the space.", "Our own script averages the atoms' charges, and gives any maximum of the density on a bond between two like atoms of a non-metal or metalloid to those atoms.", "The values leave out spin–orbit coupling.", "The remaining notes are on the crystal's structure and ground state.", "The gap in r²SCAN+rVV10 is typically 20 to 30% too narrow, by our tests.", "With spin–orbit coupling a gap in r²SCAN+rVV10 is usually too narrow, so it needn't be nearer the real one than the gap without."], "values": {"mean_charges_e": {"Hg": 0.34, "Ga": 0.97, "Te": -0.32, "Se": -0.65}, "mean_basin_volumes_Å3": {"Hg": 26.7, "Ga": 15.5, "Te": 37.0, "Se": 31.7}}, "structure": {"cell": {"a": 5.831, "b": 5.909, "c": 6.815, "alpha": 114.13, "beta": 114.33, "gamma": 91.31}, "sites": [["Hg", "1a", 0, 0, 0], ["Ga", "1a", 0.5065, 0.4862, 0.9932], ["Ga", "1a", 0.7635, 0.2626, 0.5071], ["Te", "1a", 0.3946, 0.8547, 0.2905], ["Se", "1a", 0.1358, 0.1278, 0.722], ["Se", "1a", 0.5944, 0.5953, 0.7219], ["Se", "1a", 0.8806, 0.4085, 0.2689]], "relaxed_in": "r²SCAN+rVV10", "starting_structure": "a calculated one from the Open Quantum Materials Database"}, "ground_state": {"method": "r²SCAN+rVV10", "program": "our DFT code", "energy_above_hull_meV_per_atom": 16, "magnetic_order": "none"}, "run_times": {"this_property": ["Our DFT code, r²SCAN+rVV10 single point with Bader charges (7 atoms, 252 k-points): 34 s on 16 vCPUs (Intel Xeon)."]}}